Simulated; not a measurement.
{"formula": "PtAu2Sn2Sb2", "space_group": "C2/m", "property": "plasma frequency and Fermi velocity", "method": {"name": "r²SCAN", "program": "The DFT code and BoltzTraP2 26.3.1", "known_error": "In our tests on 28 metals, its plasma frequencies missed the measured ones by 13% in the median and were mostly too high, most of all in the magnets Fe and FeSn, at 1.7 and 2.6 times the measured."}, "notes": ["BoltzTraP2 interpolated the bands from 952 irreducible k-points. The sums over the Fermi surface are at 300 K, without spin–orbit coupling. The plasma frequency is Drude's, unscreened. All electrons are taken to have one mean free path λ, which isn't calculated. Correlations that make electrons heavier are left out."], "values": {"plasma_frequency_eV": 5.52, "rms_fermi_velocity_1e5_m_per_s": 7.92, "resistivity_times_mean_free_path_1e-16_ohm_m2": 13.9, "lowest_plasma_frequency_eV": 4.36, "highest_plasma_frequency_eV": 6.15, "resistivity_times_mean_free_path_along_best_axis_1e-16_ohm_m2": 11.8, "resistivity_times_mean_free_path_along_worst_axis_1e-16_ohm_m2": 20.8}, "structure": {"cell": {"a": 12.838, "b": 4.296, "c": 7.016, "beta": 122.46}, "sites": [["Pt", "2a", 0, 0, 0], ["Au", "4i", 0.2702, 0, 0.285], ["Sn", "4i", 0.373, 0, 0.0255], ["Sb", "4i", 0.1028, 0, 0.4525]], "relaxed_in": "r²SCAN", "starting_structure": "a calculated one from the Alexandria database"}, "ground_state": {"method": "r²SCAN", "program": "dft", "energy_above_hull_meV_per_atom": 77, "magnetic_order": "none"}, "notes_on_the_results": {"notes": ["The plasma frequency is 6.15 eV along b, 5.87 at 11° from c and 4.36 at 11° from the normal to the bc plane, with a root mean square of 5.52. On their own k-mesh, these sums have 0.43 states per eV and atom at the Fermi level.", "The resistivity times λ is 11.8 × 10⁻¹⁶ Ω m² at 13° from c, 12.1 along b and 20.8 at 13° from the normal to the bc plane, with a harmonic mean of 13.9."]}, "run_times": {"this_property": ["r²SCAN single point with band energies, 5 runs (7 atoms, 288 k-points): from 10 s (bands at 144 k-points) to 26 s (bands at 320 k-points) on 16 vCPUs (AMD EPYC), summing to 93 s.", "BoltzTraP2, band interpolation and Boltzmann transport, 3 runs (7 atoms, 5 bands): from 11 s (144 irreducible k-points) to 16 s (952 irreducible k-points) on 4 vCPUs (AMD EPYC), summing to 40 s.", "Together these used 27 vCPU-minutes."]}}